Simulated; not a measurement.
{"formula": "CoMn3N4", "space_group": "I-42m", "property": "relaxed structure and formation energy", "method": {"name": "r²SCAN", "program": "dft", "known_error": "On magnetic metals in our tests, it missed measured formation enthalpies by 0.08 eV per atom and volumes by 2% on average. Its competing phases and elements may have used one too. Put on one zero, their energies agreed within 0.13 meV per atom in nine of ten, but about one magnetic run in fifty ended in another state."}, "notes": ["A learned potential took the relaxation's first steps, and DFT finished it. No distortion of lower symmetry was looked for, except any that an order of spins or orbitals brings, so the crystal may be unstable against one.", "The hull is built from a list of measured and predicted phases of these elements, in the same method. Most of those were relaxed by a learned potential and then loosely by DFT, which in a few left the potential's cell as it was.", "In our tests the cohesive energies of 22 transition metals missed by 0.4 eV per atom on average, and a compound carries its elements' errors in proportion.", "The states at the Fermi level are averaged over about 0.1 eV.", "A label such as Mn1 counts that element's sites, in the structure's order.", "Our list of phases has no other structure of this formula, so none was compared.", "r²SCAN can give a metal moments that are too large, or that the real one lacks, and can choose the wrong order.", "r²SCAN's large moments on Mn made several metals' volumes over 5% too large in our tests.", "r²SCAN puts the magnetic metals Cr, Fe and Co too low in energy beside many of their compounds, so this crystal's energy above the hull may be too high."], "values": {"formation_energy_eV_per_atom": -0.35, "energy_above_hull_meV_per_atom": 93, "cohesive_energy_eV_per_atom": 4.55, "band_gap_eV": 0.0, "states_at_fermi_level_per_eV_per_atom": 0.43, "unenhanced_sommerfeld_coefficient_mJ_per_K2_per_mol_of_atoms": 1.01, "density_g_per_cm3": 5.33, "volume_Å3_per_atom": 10.89, "magnetic_order": "ferrimagnetic", "kind_of_order_is_decided_in_this_method": true, "net_moment_μB_per_formula_unit": 7.99, "dimensions_of_bonding": 3, "is_polar": false, "nearest_neighbours_Å": {"Co–N": 1.9, "Mn–N": 1.92}, "neighbours": {"Co": "4 N at 1.90 Å [CoN₄ tetrahedron]", "Mn1": "4 N at 1.92 Å [MnN₄ tetrahedron]", "Mn2": "4 N at 1.93 Å [MnN₄ tetrahedron]", "N": "1 Co at 1.90 Å and 3 Mn (1 at 1.92 and 2 at 1.93 Å)"}, "shortest_distances_of_other_pairs_Å": {"Co–Mn": 3.13, "Mn–Mn": 3.13}, "lowest_mixture_of_other_formulas": [{"formula": "MnN", "space_group": "Fm-3m", "share_of_atoms": 0.75, "formation_energy_eV_per_atom": -0.587, "structure_is_from": "the Materials Project"}, {"formula": "N2", "space_group": "Pa-3", "share_of_atoms": 0.125, "formation_energy_eV_per_atom": -0.016, "structure_is_from": "the Materials Project"}, {"formula": "Co", "share_of_atoms": 0.125}], "energy_above_that_mixture_meV_per_atom": 93}, "structure": {"cell": {"a": 4.422, "c": 8.905}, "sites": [["Co", "2a", 0, 0, 0], ["Mn", "2b", 0, 0, 0.5], ["Mn", "4d", 0, 0.5, 0.25], ["N", "8i", 0.2526, 0.2526, 0.377]], "relaxed_in": "r²SCAN", "before_relaxation": {"source": "a calculated one from the Alexandria database", "space_group": "I-42m", "cell": {"a": 4.279, "c": 8.536}, "sites": [["Co", "2a", 0, 0, 0], ["Mn", "2b", 0, 0, 0.5], ["Mn", "4d", 0, 0.5, 0.25], ["N", "8i", 0.2451, 0.2451, 0.3728]]}}, "notes_on_the_results": {"notes": ["Through its 4 N, Co shares corners with 12 Mn. Through its 4 N, each Mn shares corners with 4 Co and 8 Mn (Mn–N–Mn 108 to 109°).", "The formation energy is relative to ferromagnetic fcc Co (lower in r²SCAN than its usual form), antiferromagnetic δ-Mn (lower in r²SCAN than its usual form) and N₂ molecules.", "The relaxed crystal is itself among the listed phases, one from Alexandria."]}, "run_times": {"relaxation_and_ground_state": ["The learned potential PET-OMat, first guess at the structure, which DFT may not use (8 atoms): 9 s on 4 vCPUs (AMD EPYC).", "r²SCAN single point (8 atoms, 128 k-points, spin-polarised): 95 s on 4 vCPUs (AMD EPYC).", "r²SCAN relaxation, 3 runs (spin-polarised): from 21 s (8 atoms, 600 k-points, 9 steps) to 36 s (16 atoms, 216 k-points, 7 steps) on 16 vCPUs (AMD EPYC), summing to 79 s.", "r²SCAN single point, 7 runs (8 atoms, spin-polarised): from 12 s (600 k-points, light settings) to 25 s (1,024 k-points) on 4 vCPUs (AMD EPYC), summing to 1.9 min.", "r²SCAN single point, 9 runs (spin-polarised): from 12 s to 20 s (both of those: 16 atoms, 300 k-points, light settings) on 16 vCPUs, summing to 2.2 min.", "r²SCAN single point with band energies (8 atoms, 1,024 k-points, bands at 307 k-points, spin-polarised): 21 s on 16 vCPUs (AMD EPYC).", "r²SCAN single point with band energies, 2 runs (8 atoms, 1,024 k-points, spin-polarised): 25 s (bands at 10 k-points) and 29 s (bands at 28 k-points) on 4 vCPUs (AMD EPYC).", "Together these used 80 vCPU-minutes."]}}